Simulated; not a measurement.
{"series": "On fluorinated α-Al₂O₃(0001), with 15.3 F per nm², one Al atom takes one CF₃COO after another", "what_changes": "their number", "about": "These values are gathered from the members' own records, and the series may have further members that aren't given here. A pair of members is compared in the methods that have both. The methods disagree on it if two put it in opposite orders, each by more than any stated margin, and it's otherwise too close to tell if one is within that margin. Signs are counted likewise. A percentage is null where the mean size is within the margin. Agreement between methods doesn't show that they're right.", "quantities": [{"quantity": "the energy to take up the last ligand from its acid, in eV", "methods_and_checks": ["A model of a step in thermal atomic layer etching. Materials and reagents are varied systematically, so this pair needn't be a known or workable etch. Each value is the energy of its equation's right side less the left, so a large positive one is a very unfavourable step. What isn't in square brackets is a gas. Each gas is the one written molecule, though some would condense or form dimers, as those of Al and Ga do strongly. Plane-wave PAW DFT, with no zero-point terms. Learned potentials proposed the structures, r²SCAN+rVV10 converged them, and any other method is a single point on those. RPBE has no dispersion term, so can put a state that dispersion binds, as it does a large adsorbed molecule, far too high. This sort missed our check against the temperatures at which chlorosilanes and TiCl₄ begin to etch fluoride powders, which tests only an order. Over 17 cases, the energy of an atom's whole removal from one flat face in r²SCAN+rVV10 put 28 of 38 like pairs (74%) in the measured order, where the mark was 75% and chance gives 50%. Those cases rest on seven slabs, and no other ligand or sort of surface was tested. With two or more ligands on the atom, one search alone can miss a far lower form. "], "members": [{"member": "1", "note": "[surface] + CF₃COOH → [Al with 1 CF₃COO] + HF. Its own record lists a doubt.", "r²SCAN+rVV10": 0.84, "HSE06-D3(BJ)": 0.81, "rev-vdW-DF2": 0.87, "RPBE": 1.44, "ωB97M-V": 0.74}, {"member": "2", "note": "[Al with 1 CF₃COO] + CF₃COOH → [Al with 2 CF₃COO] + HF. By a learned potential, the surface with 2 CF₃COO on its Al atom and 2 F fewer is metastable by about 0.7 eV. Its own record lists a doubt.", "r²SCAN+rVV10": 0.93, "HSE06-D3(BJ)": 0.98, "rev-vdW-DF2": 1.01, "RPBE": 1.79, "ωB97M-V": 0.84}, {"member": "3", "note": "[Al with 2 CF₃COO] + CF₃COOH → [Al with 3 CF₃COO] + HF. With 3 CF₃COO, the Al atom has moved 1.7 Å from its site, and is already partly removed. By a learned potential, the surface with 2 CF₃COO on its Al atom and 2 F fewer is metastable by about 0.7 eV. Its own record lists a doubt.", "r²SCAN+rVV10": -0.44, "HSE06-D3(BJ)": -0.27, "rev-vdW-DF2": -0.45, "RPBE": 0.04, "ωB97M-V": -0.5}], "agreement": {"margin": 0.03, "all methods but RPBE": {"on_each_member's_sign": {"agree": 3, "disagree": 0}, "on_each_pair's_order": {"agree": 3, "disagree": 0}}, "all methods": {"on_each_member's_sign": {"agree": 2, "disagree": 1}, "on_each_pair's_order": {"agree": 3, "disagree": 0}}, "HSE06-D3(BJ) against r²SCAN+rVV10": {"on_each_member's_sign": {"agree": 3, "disagree": 0}, "on_each_pair's_order": {"agree": 3, "disagree": 0}, "mean_difference": 0.0633, "mean_absolute_difference_as_percent_of_the_mean_size": 11.3, "mean_absolute_difference_in_changes_between_members_as_percent_of_their_mean_size": 14.6}, "rev-vdW-DF2 against r²SCAN+rVV10": {"on_each_member's_sign": {"agree": 3, "disagree": 0}, "on_each_pair's_order": {"agree": 3, "disagree": 0}, "mean_difference": 0.0333, "mean_absolute_difference_as_percent_of_the_mean_size": 5.4, "mean_absolute_difference_in_changes_between_members_as_percent_of_their_mean_size": 6.6}, "ωB97M-V against r²SCAN+rVV10": {"on_each_member's_sign": {"agree": 3, "disagree": 0}, "on_each_pair's_order": {"agree": 3, "disagree": 0}, "mean_difference": -0.0833, "mean_absolute_difference_as_percent_of_the_mean_size": 11.3, "mean_absolute_difference_in_changes_between_members_as_percent_of_their_mean_size": 2.9}, "RPBE against r²SCAN+rVV10": {"on_each_member's_sign": {"agree": 2, "disagree": 1}, "on_each_pair's_order": {"agree": 3, "disagree": 0}, "mean_difference": 0.647, "mean_absolute_difference_as_percent_of_the_mean_size": 87.8, "mean_absolute_difference_in_changes_between_members_as_percent_of_their_mean_size": 27.7}}}, {"quantity": "the energy for the atom to leave with its ligands, in eV", "methods_and_checks": ["A model of a step in thermal atomic layer etching. Materials and reagents are varied systematically, so this pair needn't be a known or workable etch. Each value is the energy of its equation's right side less the left, so a large positive one is a very unfavourable step. What isn't in square brackets is a gas. Each gas is the one written molecule, though some would condense or form dimers, as those of Al and Ga do strongly. Plane-wave PAW DFT, with no zero-point terms. Learned potentials proposed the structures, r²SCAN+rVV10 converged them, and any other method is a single point on those. RPBE has no dispersion term, so can put a state that dispersion binds, as it does a large adsorbed molecule, far too high. This sort missed our check against the temperatures at which chlorosilanes and TiCl₄ begin to etch fluoride powders, which tests only an order. Over 17 cases, the energy of an atom's whole removal from one flat face in r²SCAN+rVV10 put 28 of 38 like pairs (74%) in the measured order, where the mark was 75% and chance gives 50%. Those cases rest on seven slabs, and no other ligand or sort of surface was tested. With two or more ligands on the atom, one search alone can miss a far lower form. "], "members": [{"member": "1", "note": "[Al with 1 CF₃COO] → [vacancy] + AlF₂(CF₃COO). Its own record lists a doubt.", "r²SCAN+rVV10": 3.78, "HSE06-D3(BJ)": 3.57, "rev-vdW-DF2": 2.98, "RPBE": 0.93, "ωB97M-V": 3.72}, {"member": "2", "note": "[Al with 2 CF₃COO] → [vacancy] + AlF(CF₃COO)₂. By a learned potential, the surface with 2 CF₃COO on its Al atom and 2 F fewer is metastable by about 0.7 eV. Its own record lists a doubt.", "r²SCAN+rVV10": 3.0, "HSE06-D3(BJ)": 2.74, "rev-vdW-DF2": 2.18, "RPBE": -0.56, "ωB97M-V": 3.02}, {"member": "3", "note": "[Al with 3 CF₃COO] → [vacancy] + Al(CF₃COO)₃. With 3 CF₃COO, the Al atom has moved 1.7 Å from its site, and is already partly removed. Its own record lists a doubt.", "r²SCAN+rVV10": 3.45, "HSE06-D3(BJ)": 3.05, "rev-vdW-DF2": 2.7, "RPBE": -0.35, "ωB97M-V": 3.53}], "agreement": {"margin": 0.03, "all methods but RPBE": {"on_each_member's_sign": {"agree": 3, "disagree": 0}, "on_each_pair's_order": {"agree": 3, "disagree": 0}}, "all methods": {"on_each_member's_sign": {"agree": 1, "disagree": 2}, "on_each_pair's_order": {"agree": 3, "disagree": 0}}, "HSE06-D3(BJ) against r²SCAN+rVV10": {"on_each_member's_sign": {"agree": 3, "disagree": 0}, "on_each_pair's_order": {"agree": 3, "disagree": 0}, "mean_difference": -0.29, "mean_absolute_difference_as_percent_of_the_mean_size": 8.5, "mean_absolute_difference_in_changes_between_members_as_percent_of_their_mean_size": 24.4}, "rev-vdW-DF2 against r²SCAN+rVV10": {"on_each_member's_sign": {"agree": 3, "disagree": 0}, "on_each_pair's_order": {"agree": 3, "disagree": 0}, "mean_difference": -0.79, "mean_absolute_difference_as_percent_of_the_mean_size": 23.2, "mean_absolute_difference_in_changes_between_members_as_percent_of_their_mean_size": 9.0}, "ωB97M-V against r²SCAN+rVV10": {"on_each_member's_sign": {"agree": 3, "disagree": 0}, "on_each_pair's_order": {"agree": 3, "disagree": 0}, "mean_difference": 0.0133, "mean_absolute_difference_as_percent_of_the_mean_size": 1.6, "mean_absolute_difference_in_changes_between_members_as_percent_of_their_mean_size": 17.9}, "RPBE against r²SCAN+rVV10": {"on_each_member's_sign": {"agree": 1, "disagree": 2}, "on_each_pair's_order": {"agree": 3, "disagree": 0}, "mean_difference": -3.4, "mean_absolute_difference_as_percent_of_the_mean_size": 99.8, "mean_absolute_difference_in_changes_between_members_as_percent_of_their_mean_size": 121.8}}}, {"quantity": "the energy of the whole removal from this site, in eV", "methods_and_checks": ["A model of a step in thermal atomic layer etching. Materials and reagents are varied systematically, so this pair needn't be a known or workable etch. Each value is the energy of its equation's right side less the left, so a large positive one is a very unfavourable step. What isn't in square brackets is a gas. Each gas is the one written molecule, though some would condense or form dimers, as those of Al and Ga do strongly. Plane-wave PAW DFT, with no zero-point terms. Learned potentials proposed the structures, r²SCAN+rVV10 converged them, and any other method is a single point on those. RPBE has no dispersion term, so can put a state that dispersion binds, as it does a large adsorbed molecule, far too high. This sort missed our check against the temperatures at which chlorosilanes and TiCl₄ begin to etch fluoride powders, which tests only an order. Over 17 cases, the energy of an atom's whole removal from one flat face in r²SCAN+rVV10 put 28 of 38 like pairs (74%) in the measured order, where the mark was 75% and chance gives 50%. Those cases rest on seven slabs, and no other ligand or sort of surface was tested. With two or more ligands on the atom, one search alone can miss a far lower form. "], "members": [{"member": "1", "note": "[surface] + CF₃COOH → [vacancy] + AlF₂(CF₃COO) + HF. Its own record lists a doubt.", "r²SCAN+rVV10": 4.62, "HSE06-D3(BJ)": 4.37, "rev-vdW-DF2": 3.85, "RPBE": 2.37, "ωB97M-V": 4.46}, {"member": "2", "note": "[surface] + 2 CF₃COOH → [vacancy] + AlF(CF₃COO)₂ + 2 HF. Its own record lists a doubt.", "r²SCAN+rVV10": 4.77, "HSE06-D3(BJ)": 4.53, "rev-vdW-DF2": 4.05, "RPBE": 2.67, "ωB97M-V": 4.61}, {"member": "3", "note": "[surface] + 3 CF₃COOH → [vacancy] + Al(CF₃COO)₃ + 3 HF. Its own record lists a doubt.", "r²SCAN+rVV10": 4.78, "HSE06-D3(BJ)": 4.56, "rev-vdW-DF2": 4.13, "RPBE": 2.92, "ωB97M-V": 4.62}], "agreement": {"margin": 0.03, "all methods but RPBE": {"on_each_member's_sign": {"agree": 3, "disagree": 0}, "on_each_pair's_order": {"agree": 2, "disagree": 0, "too_close_to_tell": 1}}, "all methods": {"on_each_member's_sign": {"agree": 3, "disagree": 0}, "on_each_pair's_order": {"agree": 2, "disagree": 0, "too_close_to_tell": 1}}, "HSE06-D3(BJ) against r²SCAN+rVV10": {"on_each_member's_sign": {"agree": 3, "disagree": 0}, "on_each_pair's_order": {"agree": 2, "disagree": 0, "too_close_to_tell": 1}, "mean_difference": -0.237, "mean_absolute_difference_as_percent_of_the_mean_size": 5.0, "mean_absolute_difference_in_changes_between_members_as_percent_of_their_mean_size": 18.7}, "rev-vdW-DF2 against r²SCAN+rVV10": {"on_each_member's_sign": {"agree": 3, "disagree": 0}, "on_each_pair's_order": {"agree": 2, "disagree": 0, "too_close_to_tell": 1}, "mean_difference": -0.713, "mean_absolute_difference_as_percent_of_the_mean_size": 15.1, "mean_absolute_difference_in_changes_between_members_as_percent_of_their_mean_size": 75.0}, "ωB97M-V against r²SCAN+rVV10": {"on_each_member's_sign": {"agree": 3, "disagree": 0}, "on_each_pair's_order": {"agree": 2, "disagree": 0, "too_close_to_tell": 1}, "mean_difference": -0.16, "mean_absolute_difference_as_percent_of_the_mean_size": 3.4, "mean_absolute_difference_in_changes_between_members_as_percent_of_their_mean_size": 0.0}, "RPBE against r²SCAN+rVV10": {"on_each_member's_sign": {"agree": 3, "disagree": 0}, "on_each_pair's_order": {"agree": 2, "disagree": 0, "too_close_to_tell": 1}, "mean_difference": -2.07, "mean_absolute_difference_as_percent_of_the_mean_size": 43.8, "mean_absolute_difference_in_changes_between_members_as_percent_of_their_mean_size": 243.7}}}]}